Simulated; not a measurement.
{"series": "Loss of Br from MBr(OMe)3 as a radical, in the gas", "what_changes": "the central atom, M", "about": "These values are gathered from the members' own records, and the series may have further members that aren't given here. A pair of members is compared in the methods that have both. The methods disagree on it if two put it in opposite orders, each by more than any stated margin, and it's otherwise too close to tell if one is within that margin. Signs are counted likewise. A percentage is null where the mean size is within the margin. Agreement between methods doesn't show that they're right.", "quantities": [{"quantity": "the reaction's enthalpy at 298 K, in kJ/mol", "methods_and_checks": [{"for": ["TiBr(OMe)3", "ZrBr(OMe)3", "HfBr(OMe)3"], "about": "Single points, in Gaussian bases, on PBE0-D3(BJ) structures, with shared vibrational and spin–orbit terms. CCSD(T) is in a triple-zeta basis, with MP2's correction to quadruple zeta. A member may never have been made. The check that follows covers only the members that are marked as within it. On 30 measured transition metals' bond enthalpies (nearly all to F, Cl or methyl, and none of them to Zr or Hf), ωB97M-V is off by a mean of 18 kJ/mol (4.8%), and passes the marks that were set beforehand."}, {"for": ["SiBr(OMe)3"], "about": "Single points, in Gaussian bases, on PBE0-D3(BJ) structures, with shared vibrational and spin–orbit terms. CCSD(T) is in a triple-zeta basis, with MP2's correction to quadruple zeta. A member may never have been made. The check that follows covers only the members that are marked as within it. On 36 measured main-group bond enthalpies (nearly all to H, halogens or alkyls, and none of them to Ga or In), ωB97M-V is off by a mean of 10 kJ/mol (3.1%), and passes the marks that were set beforehand."}], "members": [{"member": "TiBr(OMe)3", "note": "It's within the check. ωB97M-V's reaction energy is 26 kJ/mol below CCSD(T)'s 375 (both electronic), so the main value is unsure.", "ωB97M-V": 331.0, "PBE0-D3(BJ)": 350.7, "r²SCAN-D4": 380.1, "ωB97M(2)": 359.5, "CCSD(T)": 356.9}, {"member": "ZrBr(OMe)3", "ωB97M-V": 429.8, "PBE0-D3(BJ)": 432.4, "r²SCAN-D4": 436.7, "ωB97M(2)": 437.4, "CCSD(T)": 436.3}, {"member": "HfBr(OMe)3", "ωB97M-V": 447.5, "PBE0-D3(BJ)": 446.5, "r²SCAN-D4": 450.3, "ωB97M(2)": 454.6, "CCSD(T)": 455.9}, {"member": "SiBr(OMe)3", "note": "It's within the check.", "ωB97M-V": 430.8, "PBE0-D3(BJ)": 420.6, "r²SCAN-D4": 418.1, "ωB97M(2)": 433.3, "CCSD(T)": 432.0}], "agreement": {"margin": 4.0, "all methods": {"on_each_member's_sign": {"agree": 4, "disagree": 0}, "on_each_pair's_order": {"agree": 5, "disagree": 0, "too_close_to_tell": 1}}, "PBE0-D3(BJ) against ωB97M-V": {"on_each_member's_sign": {"agree": 4, "disagree": 0}, "on_each_pair's_order": {"agree": 5, "disagree": 0, "too_close_to_tell": 1}, "mean_difference": 2.77, "mean_absolute_difference_as_percent_of_the_mean_size": 2.0, "mean_absolute_difference_in_changes_between_members_as_percent_of_their_mean_size": 26.6}, "r²SCAN-D4 against ωB97M-V": {"on_each_member's_sign": {"agree": 4, "disagree": 0}, "on_each_pair's_order": {"agree": 5, "disagree": 0, "too_close_to_tell": 1}, "mean_difference": 11.5, "mean_absolute_difference_as_percent_of_the_mean_size": 4.4, "mean_absolute_difference_in_changes_between_members_as_percent_of_their_mean_size": 54.1}, "ωB97M(2) against ωB97M-V": {"on_each_member's_sign": {"agree": 4, "disagree": 0}, "on_each_pair's_order": {"agree": 5, "disagree": 0, "too_close_to_tell": 1}, "mean_difference": 11.4, "mean_absolute_difference_as_percent_of_the_mean_size": 2.8, "mean_absolute_difference_in_changes_between_members_as_percent_of_their_mean_size": 22.4}, "CCSD(T) against ωB97M-V": {"on_each_member's_sign": {"agree": 4, "disagree": 0}, "on_each_pair's_order": {"agree": 5, "disagree": 0, "too_close_to_tell": 1}, "mean_difference": 10.5, "mean_absolute_difference_as_percent_of_the_mean_size": 2.6, "mean_absolute_difference_in_changes_between_members_as_percent_of_their_mean_size": 21.7}}}, {"quantity": "the length of the bond that breaks, in Å", "methods_and_checks": ["Relaxed in PBE0-D3(BJ), in the DFT code. On 33 measured gas-phase bond lengths, PBE0-D3(BJ) is off by a mean of 0.009 Å (0.5%), and passes the marks that were set beforehand."], "members": [{"member": "TiBr(OMe)3", "PBE0-D3(BJ)": 2.396}, {"member": "ZrBr(OMe)3", "PBE0-D3(BJ)": 2.55}, {"member": "HfBr(OMe)3", "PBE0-D3(BJ)": 2.526}, {"member": "SiBr(OMe)3", "PBE0-D3(BJ)": 2.23}]}]}